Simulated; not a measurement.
{"material": "amorphous SiO₂/largely crystalline HfO₂ with an oxide layer of 75% Al and 25% Nb", "family": "dipole layers between amorphous silica and largely crystalline hafnia", "design": {"dopant": "Nb", "codopant": "Al", "share": 75}, "added_cations_1e14_per_cm2": {"Al": 5.44, "Nb": 1.81}, "method": "Learned potentials made this structure. NEP89 quenched the two films, and PET-MAD relaxed them, and then, with every mass set to 25 u, melted the middle of the stack at 5000 K, held it at 3200 K for 4.5 ps, cooled it to 1400 K in 9 ps and then to 100 K, and relaxed it. r²SCAN at 500 eV (PAW, Γ point, dipole correction) then relaxed it for up to 12 steps, towards 0.12 eV/Å. Atoms tagged 0 stayed where the potentials put them, and those tagged 2 moved as one body. The undoped stacks' and crystalline oxides' values were calculated beforehand in the DFT code, with the same PAW files. A threshold shift is the vacuum step of a blank, which is the same stack with a layer of HfO₂, less this stack's.", "check_against_measurements": "This method missed its check: for six elements, differences between mean shifts were 0.32 V off, where 0.25 was allowed and predicting no change gives 0.44. That supports a large change's direction, and not its size. The other quantities are unchecked. Measured with Al alone, in other stacks: +40 mV for each 10¹⁴/cm² (Suarez-Segovia et al., IEEE Electron Device Letters), and +0.12 V for 0.56 nm of its oxide (Zheng et al., IEEE Transactions on Electron Devices, 2022). No measured shift was compared for Nb.", "limits": "There is no silicon channel, gate metal or fixed charge, and the layer was put at the interface by hand. The potentials have no explicit long-range electrostatics. PET-MAD's energies favour large dipoles more than r²SCAN's do, so it probably exaggerates differences between layers. The slab's free faces can set its gap. The melt's height is fixed by an assumed volume for each oxide, which the added thickness mostly repeats.", "note": "This is one small glass. Its step scatters from glass to glass by 0.6 to 1.2 V, depending on the layer, so only the mean of many is a prediction. A state's shares are as the DFT code divides it among the atoms, and another division would give other shares.", "zero_of_the_shifts": "The blank only adds HfO₂ to HfO₂, which should shift nothing, yet its vacuum step lies 0.26 ± 0.05 V from that of the stack with no layer, for an unknown cause. So the zero of these shifts is unsure by about that much, and those from the blank were mostly more negative than the measured ones.", "threshold_shift_of_all_cells_V": {"mean": 0.291, "standard_error": 0.074, "cells": 128, "mean_from_the_stack_with_no_layer": 0.556}, "r2SCAN": {"vacuum_step_hafnia_less_silica_eV": -2.25, "slab_gap_eV": 2.855, "highest_filled_state_shares": {"O": 0.93, "Si": 0.06, "Hf": 0.0, "Al": 0.0, "Nb": 0.01}, "lowest_empty_state_shares": {"O": 0.31, "Si": 0.02, "Hf": 0.01, "Al": 0.0, "Nb": 0.66}, "threshold_shift_V": 0.867, "largest_force_left_eV_per_angstrom": 0.092, "dopants": {"Al": {"effective_coordination_number": 4.34, "oxygen_bond_angstrom": 1.803, "share_of_its_oxygens_on_Si": 0.48, "share_of_its_oxygens_on_Hf": 0.48}, "Nb": {"effective_coordination_number": 4.21, "oxygen_bond_angstrom": 1.881, "share_of_its_oxygens_on_Si": 0.38, "share_of_its_oxygens_on_Hf": 0.25}}, "Si_O_Si_bridges": 40, "oxygens_on_one_Si": 15, "O_O_bonds": 0}, "structure_from_the_learned_potentials": {"cell_angstrom": [10.5, 10.5, 29.0], "elements": "O O O O O O O O Si O Si O O O Si O Si O O Si O Si O O Si Si Si O O O Si O O O Si O Si O O O Si O O O O O O O O Si Si Si Si O Si O O O O Si O O Si O Si O Si O O O Si Si Hf O O Hf Hf O O O O Hf O O O O O Hf O Hf O O O O Hf O O Hf O Hf O Hf O O O O O O Hf O O O O Hf Hf Hf O Hf O O Hf O O O Hf O Hf O O O Hf Hf O O Hf O Hf O O O Hf O Hf O O Al O O O Al O Nb O O O Al Al Nb Al O O O O O O Al", "tags": "0010101011011011001010000001111001010101011010001010001011110011101010112121222212122121111211212112121222112222121121221121221221221121111212111111111111111111111111", "positions_angstrom": [[5.346, 7.885, 5.759], [6.791, 5.822, 6.16], [9.654, 0.599, 13.266], [0.037, 2.566, 6.975], [7.44, 6.398, 11.756], [3.437, 4.273, 8.394], [8.407, 8.95, 11.908], [1.665, 0.792, 6.007], [2.648, 9.866, 12.863], [8.034, 1.44, 10.772], [1.586, 2.216, 6.769], [7.048, 4.853, 9.809], [1.764, 0.712, 12.694], [2.336, 8.826, 7.506], [8.625, 0.981, 9.351], [1.544, 3.408, 10.056], [7.77, 0.373, 6.608], [4.191, 5.452, 6.136], [10.489, 2.679, 12.217], [1.474, 7.513, 7.982], [5.21, 4.719, 11.685], [8.383, 5.905, 6.429], [7.542, 0.557, 8.204], [5.347, 9.317, 7.956], [9.937, 8.491, 6.219], [5.214, 8.133, 9.07], [2.143, 9.734, 6.145], [2.285, 4.477, 15.771], [2.14, 8.883, 11.708], [3.886, 8.33, 9.909], [0.592, 1.566, 13.356], [5.153, 6.782, 8.155], [8.458, 3.424, 8.295], [2.9, 4.149, 12.684], [2.932, 2.97, 9.209], [4.732, 2.444, 13.048], [5.375, 6.476, 6.558], [0.114, 8.658, 13.491], [8.534, 5.994, 8.055], [3.016, 6.442, 11.548], [9.028, 3.075, 6.797], [7.507, 3.75, 12.132], [9.645, 4.474, 10.246], [8.937, 9.77, 6.309], [3.72, 2.463, 17.088], [9.098, 7.178, 5.683], [3.725, 9.862, 5.704], [1.899, 6.135, 7.202], [1.15, 2.08, 14.79], [8.52, 4.809, 9.165], [7.047, 7.991, 11.723], [2.922, 4.879, 6.963], [5.168, 9.394, 6.327], [10.449, 7.977, 7.674], [9.234, 9.381, 13.261], [0.84, 8.941, 5.44], [6.406, 8.232, 10.215], [0.713, 5.187, 11.977], [10.114, 0.749, 9.141], [2.139, 5.595, 12.622], [6.382, 10.398, 5.894], [2.355, 1.893, 8.156], [2.635, 7.741, 10.699], [3.933, 2.719, 10.476], [6.76, 4.991, 11.384], [8.192, 1.866, 6.1], [4.192, 3.466, 11.96], [2.261, 3.598, 6.172], [1.551, 7.313, 9.575], [8.988, 4.465, 5.945], [2.556, 5.816, 16.568], [0.414, 3.896, 11.079], [3.839, 2.422, 23.134], [9.224, 8.836, 18.26], [2.55, 4.175, 23.504], [5.574, 7.796, 17.527], [1.174, 4.174, 22.035], [0.051, 9.424, 21.738], [7.831, 5.917, 21.544], [7.826, 9.419, 21.543], [3.875, 0.739, 19.158], [3.836, 9.422, 23.135], [8.219, 9.074, 14.514], [5.304, 5.923, 21.737], [4.99, 7.672, 23.556], [3.857, 4.136, 19.35], [2.578, 9.422, 21.552], [5.396, 4.14, 17.917], [1.521, 7.638, 19.806], [10.338, 4.203, 18.324], [1.25, 2.467, 17.679], [7.796, 7.671, 23.496], [6.645, 0.717, 20.021], [7.359, 7.945, 16.494], [1.173, 7.675, 22.036], [6.286, 9.698, 18.008], [2.545, 0.672, 23.506], [2.788, 9.45, 19.276], [9.628, 6.242, 18.7], [3.841, 5.922, 23.132], [6.537, 4.129, 19.776], [6.425, 4.174, 22.03], [6.421, 5.927, 18.016], [10.236, 7.675, 23.56], [4.992, 4.173, 23.557], [2.548, 7.675, 23.508], [4.011, 5.816, 17.336], [9.379, 4.764, 16.554], [9.084, 9.422, 23.127], [2.581, 5.926, 21.551], [0.054, 2.424, 21.738], [5.3, 9.424, 21.74], [1.315, 4.053, 19.888], [9.086, 2.423, 23.128], [4.999, 0.776, 17.443], [10.362, 0.693, 18.026], [4.987, 0.673, 23.559], [2.606, 2.42, 19.349], [7.794, 0.675, 23.492], [10.234, 0.673, 23.556], [0.38, 7.663, 17.899], [1.285, 9.547, 17.972], [7.797, 4.175, 23.505], [6.938, 7.691, 19.869], [6.417, 0.674, 22.027], [7.828, 2.431, 21.544], [7.732, 9.567, 19.461], [0.057, 5.925, 21.743], [10.239, 4.172, 23.558], [3.866, 9.398, 17.295], [1.171, 0.674, 22.034], [9.086, 5.921, 23.13], [8.995, 4.106, 19.779], [2.481, 9.202, 14.42], [6.42, 7.674, 22.026], [4.054, 7.68, 19.259], [2.937, 6.009, 19.489], [4.198, 10.207, 12.817], [1.427, 0.762, 19.869], [2.579, 2.42, 21.552], [7.832, 5.841, 19.475], [5.302, 2.424, 21.739], [7.845, 2.343, 19.425], [8.599, 3.046, 14.297], [6.392, 4.034, 16.113], [5.148, 0.888, 13.641], [6.288, 2.251, 17.993], [9.092, 0.616, 19.574], [4.806, 0.355, 15.365], [2.154, 2.78, 16.103], [9.26, 2.483, 17.952], [8.162, 2.083, 12.649], [2.149, 7.347, 16.246], [10.27, 7.892, 15.998], [6.177, 8.177, 13.053], [1.129, 7.852, 14.706], [3.914, 9.239, 15.488], [7.993, 4.52, 15.346], [8.828, 8.965, 16.253], [9.444, 0.111, 16.454], [7.533, 6.108, 14.546], [1.537, 5.703, 17.935], [5.107, 7.939, 15.52], [6.899, 0.993, 13.328], [1.845, 6.453, 13.918], [6.8, 7.789, 14.68]]}, "structure_after_r2SCAN": {"cell_angstrom": [10.5, 10.5, 29.0], "elements": "O O O O O O O O Si O Si O O O Si O Si O O Si O Si O O Si Si Si O O O Si O O O Si O Si O O O Si O O O O O O O O Si Si Si Si O Si O O O O Si O O Si O Si O Si O O O Si Si Hf O O Hf Hf O O O O Hf O O O O O Hf O Hf O O O O Hf O O Hf O Hf O Hf O O O O O O Hf O O O O Hf Hf Hf O Hf O O Hf O O O Hf O Hf O O O Hf Hf O O Hf O Hf O O O Hf O Hf O O Al O O O Al O Nb O O O Al Al Nb Al O O O O O O Al", "tags": "0010101011011011001010000001111001010101011010001010001011110011101010112121222212122121111211212112121222112222121121221121221221221121111212111111111111111111111111", "positions_angstrom": [[5.346, 7.885, 5.759], [6.791, 5.822, 6.16], [9.609, 0.578, 13.112], [0.037, 2.566, 6.975], [7.455, 6.419, 11.637], [3.437, 4.273, 8.394], [8.385, 8.984, 11.726], [1.665, 0.792, 6.007], [2.592, 9.905, 12.684], [8.017, 1.516, 10.713], [1.586, 2.216, 6.769], [7.038, 4.782, 9.794], [1.698, 0.729, 12.458], [2.336, 8.826, 7.506], [8.635, 0.957, 9.337], [1.547, 3.44, 10.043], [7.77, 0.373, 6.608], [4.191, 5.452, 6.136], [10.43, 2.686, 12.114], [1.474, 7.513, 7.982], [5.184, 4.765, 11.651], [8.383, 5.905, 6.429], [7.542, 0.557, 8.204], [5.347, 9.317, 7.956], [9.937, 8.491, 6.219], [5.214, 8.133, 9.07], [2.143, 9.734, 6.145], [2.138, 4.465, 15.515], [2.069, 8.862, 11.603], [3.904, 8.312, 9.932], [0.534, 1.54, 13.177], [5.153, 6.782, 8.155], [8.458, 3.424, 8.295], [2.899, 4.143, 12.664], [2.932, 2.97, 9.209], [4.744, 2.469, 13.006], [5.375, 6.476, 6.558], [0.061, 8.648, 13.292], [8.534, 5.994, 8.055], [3.015, 6.423, 11.526], [9.028, 3.075, 6.797], [7.453, 3.803, 12.193], [9.65, 4.531, 10.237], [8.937, 9.77, 6.309], [3.634, 2.484, 16.842], [9.098, 7.178, 5.683], [3.725, 9.862, 5.704], [1.899, 6.135, 7.202], [1.107, 2.0, 14.613], [8.52, 4.809, 9.165], [7.053, 8.004, 11.591], [2.922, 4.879, 6.963], [5.168, 9.394, 6.327], [10.449, 7.977, 7.674], [9.189, 9.384, 13.084], [0.84, 8.941, 5.44], [6.453, 8.254, 10.102], [0.701, 5.174, 11.992], [10.122, 0.685, 9.184], [2.14, 5.58, 12.589], [6.382, 10.398, 5.894], [2.355, 1.893, 8.156], [2.631, 7.708, 10.661], [3.934, 2.717, 10.469], [6.74, 5.006, 11.351], [8.192, 1.866, 6.1], [4.196, 3.491, 11.923], [2.261, 3.598, 6.172], [1.556, 7.257, 9.558], [8.988, 4.465, 5.945], [2.42, 5.842, 16.251], [0.401, 3.915, 11.045], [3.694, 2.42, 22.81], [9.111, 8.818, 18.0], [2.405, 4.174, 23.18], [5.463, 7.763, 17.3], [1.028, 4.172, 21.71], [-0.094, 9.423, 21.414], [7.686, 5.916, 21.22], [7.681, 9.418, 21.219], [3.743, 0.746, 18.899], [3.691, 9.42, 22.811], [8.153, 9.047, 14.302], [5.159, 5.922, 21.413], [4.845, 7.671, 23.232], [3.73, 4.132, 19.064], [2.432, 9.421, 21.228], [5.257, 4.122, 17.598], [1.398, 7.639, 19.503], [10.209, 4.214, 18.032], [1.153, 2.469, 17.411], [7.65, 7.669, 23.172], [6.499, 0.719, 19.692], [7.261, 7.915, 16.268], [1.028, 7.674, 21.712], [6.181, 9.693, 17.705], [2.4, 0.671, 23.182], [2.663, 9.449, 18.975], [9.52, 6.249, 18.47], [3.696, 5.92, 22.808], [6.4, 4.122, 19.47], [6.28, 4.172, 21.705], [6.291, 5.89, 17.694], [10.091, 7.673, 23.236], [4.847, 4.171, 23.233], [2.402, 7.674, 23.184], [3.868, 5.796, 17.036], [9.143, 4.826, 16.357], [8.939, 9.42, 22.803], [2.436, 5.924, 21.227], [-0.091, 2.423, 21.414], [5.155, 9.423, 21.415], [1.192, 4.079, 19.586], [8.941, 2.422, 22.804], [4.918, 0.766, 17.219], [10.255, 0.712, 17.734], [4.842, 0.672, 23.235], [2.491, 2.422, 19.058], [7.649, 0.674, 23.168], [10.089, 0.672, 23.232], [0.269, 7.658, 17.655], [1.159, 9.563, 17.689], [7.652, 4.174, 23.181], [6.782, 7.686, 19.522], [6.272, 0.673, 21.703], [7.683, 2.43, 21.22], [7.612, 9.57, 19.149], [-0.088, 5.924, 21.419], [10.094, 4.17, 23.234], [3.747, 9.406, 17.08], [1.026, 0.672, 21.71], [8.941, 5.92, 22.806], [8.855, 4.105, 19.475], [2.391, 9.267, 14.243], [6.275, 7.672, 21.702], [3.924, 7.65, 18.98], [2.8, 5.978, 19.171], [4.138, 10.245, 12.615], [1.282, 0.774, 19.566], [2.434, 2.419, 21.228], [7.701, 5.833, 19.153], [5.156, 2.423, 21.415], [7.727, 2.349, 19.104], [8.625, 2.957, 14.236], [6.226, 4.023, 15.781], [5.112, 0.868, 13.483], [6.197, 2.262, 17.677], [8.956, 0.624, 19.26], [4.728, 0.323, 15.173], [2.084, 2.779, 15.865], [9.156, 2.493, 17.651], [8.108, 2.081, 12.581], [2.065, 7.429, 16.097], [10.166, 7.875, 15.755], [6.118, 8.206, 12.868], [1.058, 7.907, 14.535], [3.816, 9.228, 15.296], [7.853, 4.506, 15.079], [8.724, 8.934, 16.031], [9.318, 0.09, 16.198], [7.423, 6.102, 14.294], [1.392, 5.692, 17.617], [4.997, 7.924, 15.298], [6.857, 0.944, 13.213], [1.862, 6.471, 13.877], [6.712, 7.774, 14.481]]}, "run_times": ["melt and quench of 2 cells with the learned potential PET-MAD, 64 runs (166 atoms): 2,433 to 7,485 s each on 4 vCPUs (AMD EPYC, Intel Xeon).", "r²SCAN relaxation, 128 runs (166 atoms): 93 to 1,123 s each on 16 vCPUs (AMD EPYC, Intel Xeon).", "HSE06 single point, 4 runs (166 atoms): 483 to 681 s each on 16 vCPUs (AMD EPYC)."]}